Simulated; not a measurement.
{"material": "amorphous SiO₂/largely crystalline HfO₂ with an oxide layer of Te", "family": "dipole layers between amorphous silica and largely crystalline hafnia", "design": {"dopant": "Te", "codopant": null, "share": 50}, "added_cations_1e14_per_cm2": {"Te": 7.26}, "method": "Learned potentials made this structure. NEP89 quenched the two films, and PET-MAD relaxed them, and then, with every mass set to 25 u, melted the middle of the stack at 5000 K, held it at 3200 K for 4.5 ps, cooled it to 1400 K in 9 ps and then to 100 K, and relaxed it. r²SCAN at 500 eV (PAW, Γ point, dipole correction) then relaxed it for up to 12 steps, towards 0.12 eV/Å. Atoms tagged 0 stayed where the potentials put them, and those tagged 2 moved as one body. The undoped stacks' and crystalline oxides' values were calculated beforehand in the DFT code, with the same PAW files. A threshold shift is the vacuum step of a blank, which is the same stack with a layer of HfO₂, less this stack's.", "check_against_measurements": "This method missed its check: for six elements, differences between mean shifts were 0.32 V off, where 0.25 was allowed and predicting no change gives 0.44. That supports a large change's direction, and not its size. The other quantities are unchecked. No measured shift was compared for Te.", "limits": "There is no silicon channel, gate metal or fixed charge, and the layer was put at the interface by hand. The potentials have no explicit long-range electrostatics. PET-MAD's energies favour large dipoles more than r²SCAN's do, so it probably exaggerates differences between layers. The slab's free faces can set its gap. The melt's height is fixed by an assumed volume for each oxide, which the added thickness mostly repeats.", "note": "This is one small glass. Its step scatters from glass to glass by 0.6 to 1.2 V, depending on the layer, so only the mean of many is a prediction. A state's shares are as the DFT code divides it among the atoms, and another division would give other shares.", "zero_of_the_shifts": "The blank only adds HfO₂ to HfO₂, which should shift nothing, yet its vacuum step lies 0.26 ± 0.05 V from that of the stack with no layer, for an unknown cause. So the zero of these shifts is unsure by about that much, and those from the blank were mostly more negative than the measured ones.", "threshold_shift_of_all_cells_V": {"mean": -0.907, "standard_error": 0.072, "cells": 128, "mean_from_the_stack_with_no_layer": -0.642}, "r2SCAN": {"vacuum_step_hafnia_less_silica_eV": -2.049, "slab_gap_eV": 3.003, "highest_filled_state_shares": {"O": 0.74, "Si": 0.03, "Hf": 0.0, "Te": 0.23}, "lowest_empty_state_shares": {"O": 0.44, "Si": 0.0, "Hf": 0.06, "Te": 0.5}, "threshold_shift_V": 0.588, "largest_force_left_eV_per_angstrom": 0.11, "dopants": {"Te": {"effective_coordination_number": 3.7, "oxygen_bond_angstrom": 1.961, "share_of_its_oxygens_on_Si": 0.46, "share_of_its_oxygens_on_Hf": 0.46}}, "Si_O_Si_bridges": 41, "oxygens_on_one_Si": 14, "O_O_bonds": 0}, "structure_from_the_learned_potentials": {"cell_angstrom": [10.5, 10.5, 30.0], "elements": "O Si O O O O O O O O O O O Si Si Si O O Si Si O O O O Si Si O Si Si O Si O Si O O O O Si O Si Si O O O Si O O O O O Si O O O O O O O Si O Si O Si O O Si Si Si Si O O O Hf O O Hf Hf O O O O O O O O O O O O Hf O O O Hf O Hf O O O O O O Hf O Hf O O Hf Hf Hf O O Hf O O O Hf Hf O O O O Hf O Hf Hf O Hf O Hf O Hf O O Hf Hf O O O Hf O O O Hf Te O Te Te O O O O O O O O O O O Te Te O Te O O Te O Te", "tags": "011001110001000011001101111100011001001110000010100101100001111000110011111211222221112122211112112122211122112122221122112121221122211222111212111111111111111111111111", "positions_angstrom": [[9.02, 7.674, 5.992], [8.54, 7.194, 11.937], [2.824, 5.106, 9.98], [6.569, 7.898, 8.602], [5.704, 0.952, 7.644], [1.342, 8.956, 12.44], [7.224, 6.312, 12.223], [2.92, 1.682, 9.439], [7.184, 9.766, 6.054], [5.627, 4.313, 5.426], [6.888, 3.154, 7.311], [8.71, 8.28, 13.159], [9.786, 10.264, 5.952], [10.114, 6.482, 6.33], [3.222, 9.884, 6.272], [6.782, 3.162, 5.683], [9.696, 2.37, 16.747], [1.539, 8.739, 15.079], [4.653, 4.762, 6.692], [9.652, 3.538, 5.967], [5.583, 6.018, 10.228], [9.748, 6.156, 12.085], [3.261, 10.345, 7.824], [5.705, 2.797, 9.682], [5.83, 5.652, 11.77], [2.36, 6.616, 9.816], [0.936, 7.24, 10.425], [2.204, 9.356, 13.741], [9.175, 4.836, 8.589], [6.327, 1.685, 5.192], [5.993, 0.391, 6.12], [7.053, 10.09, 10.148], [1.772, 8.56, 10.938], [0.166, 2.249, 5.825], [3.303, 5.57, 6.267], [1.084, 4.246, 11.948], [5.41, 5.811, 7.658], [2.508, 6.942, 6.684], [3.213, 7.794, 10.639], [5.135, 2.807, 11.193], [7.73, 8.824, 9.324], [2.224, 7.022, 8.277], [3.272, 8.268, 6.192], [9.987, 6.098, 7.922], [8.67, 9.215, 6.483], [1.891, 0.118, 5.651], [8.465, 7.945, 10.496], [4.352, 3.371, 7.528], [6.48, 9.637, 12.741], [10.084, 5.055, 5.52], [0.534, 0.724, 6.354], [9.817, 4.447, 10.016], [1.067, 7.062, 5.973], [1.686, 9.864, 10.017], [5.886, 4.03, 11.968], [8.748, 9.251, 8.104], [8.274, 3.358, 5.111], [9.363, 3.619, 7.55], [5.638, 2.512, 8.117], [3.362, 8.049, 17.268], [6.798, 0.272, 11.601], [4.668, 6.363, 12.605], [10.047, 4.649, 11.622], [4.597, 10.316, 5.552], [0.81, 0.624, 7.984], [6.348, 6.304, 8.858], [3.549, 5.106, 15.346], [4.442, 7.394, 13.823], [2.168, 0.381, 8.874], [7.698, 5.417, 8.853], [8.162, 1.113, 11.983], [3.551, 3.086, 11.469], [8.737, 9.927, 20.762], [7.256, 3.675, 21.261], [9.39, 5.901, 18.872], [1.99, 0.78, 24.456], [0.219, 7.525, 19.421], [0.181, 6.242, 21.043], [3.74, 7.179, 24.888], [3.739, 9.986, 24.829], [7.238, 9.988, 24.837], [7.241, 1.93, 24.887], [3.74, 4.737, 24.834], [2.431, 4.003, 15.004], [7.19, 6.164, 20.425], [3.786, 6.1, 20.879], [8.98, 4.783, 22.88], [5.202, 6.01, 18.682], [8.989, 7.505, 23.073], [8.989, 0.783, 24.459], [5.488, 10.031, 22.875], [2.262, 0.479, 13.913], [10.188, 1.591, 13.886], [3.727, 2.187, 19.569], [3.754, 3.574, 21.187], [1.99, 6.031, 24.461], [7.165, 1.932, 17.495], [3.769, 8.785, 21.04], [8.979, 10.032, 22.875], [1.981, 8.84, 19.255], [7.238, 4.739, 24.842], [5.489, 4.783, 22.88], [5.491, 0.782, 24.46], [8.7, 8.403, 19.35], [5.444, 4.956, 20.763], [8.826, 0.724, 19.114], [3.74, 1.927, 24.887], [0.241, 3.368, 23.361], [7.178, 2.186, 19.665], [1.936, 4.956, 20.721], [1.988, 4.779, 22.878], [2.244, 3.737, 19.113], [3.742, 8.617, 23.358], [1.991, 2.252, 23.069], [5.49, 7.504, 23.075], [1.987, 10.028, 22.874], [3.648, 7.461, 19.29], [9.143, 4.845, 20.762], [0.238, 9.987, 24.826], [0.241, 7.179, 24.887], [0.334, 8.101, 17.402], [7.26, 0.838, 21.127], [0.24, 8.616, 23.357], [7.169, 8.846, 21.321], [7.24, 3.373, 23.364], [5.498, 10.094, 20.778], [7.241, 7.181, 24.889], [3.741, 3.368, 23.36], [0.264, 3.703, 21.233], [5.352, 4.344, 17.348], [0.242, 1.928, 24.886], [8.989, 6.033, 24.464], [5.492, 2.255, 23.075], [5.69, 8.5, 19.256], [9.158, 4.319, 17.553], [5.491, 6.032, 24.465], [8.99, 2.256, 23.073], [0.239, 4.737, 24.832], [1.912, 6.364, 19.217], [2.164, 10.188, 20.743], [8.825, 3.427, 19.281], [1.99, 7.502, 23.071], [5.47, 0.969, 19.311], [7.24, 8.622, 23.361], [7.386, 9.04, 14.343], [5.633, 3.546, 19.329], [1.485, 2.146, 13.31], [1.997, 3.247, 10.299], [3.395, 6.581, 14.752], [1.254, 1.672, 11.519], [0.177, 9.167, 21.041], [9.059, 3.632, 12.385], [2.069, 1.065, 19.368], [5.871, 7.747, 14.523], [7.957, 0.479, 14.665], [0.512, 4.733, 16.94], [7.317, 4.774, 17.056], [5.082, 4.61, 15.361], [3.827, 0.799, 21.175], [7.115, 7.234, 18.816], [2.015, 3.523, 17.089], [5.572, 1.335, 11.742], [1.848, 9.14, 16.978], [3.263, 5.124, 17.017], [4.069, 2.715, 17.531], [8.655, 0.866, 17.131], [3.706, 8.797, 13.492], [8.394, 2.201, 13.549]]}, "structure_after_r2SCAN": {"cell_angstrom": [10.5, 10.5, 30.0], "elements": "O Si O O O O O O O O O O O Si Si Si O O Si Si O O O O Si Si O Si Si O Si O Si O O O O Si O Si Si O O O Si O O O O O Si O O O O O O O Si O Si O Si O O Si Si Si Si O O O Hf O O Hf Hf O O O O O O O O O O O O Hf O O O Hf O Hf O O O O O O Hf O Hf O O Hf Hf Hf O O Hf O O O Hf Hf O O O O Hf O Hf Hf O Hf O Hf O Hf O O Hf Hf O O O Hf O O O Hf Te O Te Te O O O O O O O O O O O Te Te O Te O O Te O Te", "tags": "011001110001000011001101111100011001001110000010100101100001111000110011111211222221112122211112112122211122112122221122112121221122211222111212111111111111111111111111", "positions_angstrom": [[9.02, 7.674, 5.992], [8.558, 7.187, 11.924], [2.798, 5.102, 9.989], [6.569, 7.898, 8.602], [5.704, 0.952, 7.644], [1.428, 8.941, 12.507], [7.217, 6.352, 12.235], [2.908, 1.698, 9.428], [7.184, 9.766, 6.054], [5.627, 4.313, 5.426], [6.888, 3.154, 7.311], [8.757, 8.295, 13.12], [9.786, 10.264, 5.952], [10.114, 6.482, 6.33], [3.222, 9.884, 6.272], [6.782, 3.162, 5.683], [9.677, 2.392, 17.058], [1.61, 8.712, 15.22], [4.653, 4.762, 6.692], [9.652, 3.538, 5.967], [5.58, 6.032, 10.239], [9.742, 6.122, 12.089], [3.261, 10.345, 7.824], [5.723, 2.802, 9.679], [5.831, 5.677, 11.784], [2.365, 6.627, 9.822], [0.958, 7.267, 10.456], [2.246, 9.328, 13.844], [9.175, 4.836, 8.589], [6.327, 1.685, 5.192], [5.993, 0.391, 6.12], [7.089, 10.082, 10.173], [1.816, 8.571, 10.978], [0.166, 2.249, 5.825], [3.303, 5.57, 6.267], [1.078, 4.209, 11.982], [5.41, 5.811, 7.658], [2.508, 6.942, 6.684], [3.241, 7.79, 10.647], [5.179, 2.82, 11.196], [7.737, 8.817, 9.326], [2.224, 7.022, 8.277], [3.272, 8.268, 6.192], [9.987, 6.098, 7.922], [8.67, 9.215, 6.483], [1.891, 0.118, 5.651], [8.481, 7.915, 10.473], [4.352, 3.371, 7.528], [6.515, 9.651, 12.773], [10.084, 5.055, 5.52], [0.534, 0.724, 6.354], [9.816, 4.437, 10.018], [1.067, 7.062, 5.973], [1.724, 9.877, 10.052], [5.91, 4.053, 11.971], [8.748, 9.251, 8.104], [8.274, 3.358, 5.111], [9.363, 3.619, 7.55], [5.638, 2.512, 8.117], [3.359, 8.043, 17.512], [6.852, 0.275, 11.624], [4.671, 6.342, 12.671], [10.04, 4.61, 11.629], [4.597, 10.316, 5.552], [0.81, 0.624, 7.984], [6.348, 6.304, 8.858], [3.576, 5.102, 15.577], [4.498, 7.358, 13.915], [2.168, 0.381, 8.874], [7.698, 5.417, 8.853], [8.228, 1.091, 12.018], [3.59, 3.089, 11.459], [8.725, 9.949, 21.035], [7.246, 3.714, 21.545], [9.403, 5.926, 19.151], [1.98, 0.819, 24.743], [0.236, 7.558, 19.673], [0.177, 6.29, 21.309], [3.729, 7.218, 25.174], [3.729, 10.025, 25.115], [7.228, 10.027, 25.123], [7.231, 1.968, 25.173], [3.73, 4.776, 25.12], [2.424, 4.012, 15.277], [7.184, 6.206, 20.693], [3.777, 6.148, 21.153], [8.97, 4.822, 23.167], [5.204, 6.043, 18.962], [8.979, 7.544, 23.359], [8.979, 0.822, 24.745], [5.478, 10.07, 23.162], [2.277, 0.454, 14.025], [10.293, 1.683, 13.978], [3.699, 2.222, 19.842], [3.744, 3.615, 21.476], [1.98, 6.07, 24.747], [7.13, 2.027, 17.763], [3.759, 8.824, 21.329], [8.969, 10.071, 23.161], [1.984, 8.861, 19.526], [7.228, 4.778, 25.128], [5.479, 4.822, 23.166], [5.481, 0.82, 24.747], [8.698, 8.423, 19.625], [5.427, 4.993, 21.048], [8.787, 0.739, 19.352], [3.73, 1.966, 25.173], [0.23, 3.406, 23.647], [7.158, 2.235, 19.956], [1.934, 4.983, 20.994], [1.977, 4.818, 23.165], [2.252, 3.781, 19.383], [3.732, 8.656, 23.644], [1.98, 2.291, 23.356], [5.48, 7.543, 23.362], [1.977, 10.066, 23.16], [3.624, 7.496, 19.56], [9.139, 4.882, 21.036], [0.228, 10.026, 25.113], [0.231, 7.218, 25.173], [0.373, 8.112, 17.627], [7.264, 0.876, 21.402], [0.23, 8.655, 23.643], [7.166, 8.88, 21.604], [7.23, 3.411, 23.65], [5.484, 10.134, 21.06], [7.231, 7.22, 25.176], [3.73, 3.407, 23.647], [0.253, 3.738, 21.516], [5.356, 4.357, 17.62], [0.232, 1.967, 25.172], [8.978, 6.072, 24.75], [5.482, 2.294, 23.361], [5.674, 8.528, 19.553], [9.154, 4.355, 17.83], [5.481, 6.071, 24.751], [8.98, 2.295, 23.359], [0.229, 4.776, 25.118], [1.91, 6.381, 19.482], [2.148, 10.21, 21.016], [8.815, 3.464, 19.562], [1.98, 7.54, 23.358], [5.469, 1.009, 19.601], [7.229, 8.66, 23.647], [7.458, 9.036, 14.331], [5.62, 3.588, 19.623], [1.585, 2.135, 13.363], [2.011, 3.239, 10.331], [3.493, 6.549, 14.906], [1.335, 1.639, 11.601], [0.169, 9.207, 21.318], [9.051, 3.595, 12.389], [2.054, 1.094, 19.649], [5.941, 7.732, 14.552], [8.06, 0.455, 14.646], [0.52, 4.773, 17.234], [7.314, 4.852, 17.386], [5.094, 4.565, 15.634], [3.818, 0.836, 21.451], [7.09, 7.268, 19.093], [2.013, 3.573, 17.321], [5.641, 1.361, 11.761], [1.871, 9.114, 17.115], [3.274, 5.155, 17.254], [4.063, 2.748, 17.818], [8.59, 0.931, 17.409], [3.745, 8.766, 13.626], [8.469, 2.16, 13.584]]}, "run_times": ["melt and quench of 2 cells with the learned potential PET-MAD, 64 runs (168 atoms): 2,813 to 6,024 s each on 4 vCPUs (AMD EPYC, Intel Xeon).", "r²SCAN relaxation, 128 runs (168 atoms): 122 to 810 s each on 16 vCPUs (AMD EPYC, Intel Xeon).", "HSE06 single point, 4 runs (168 atoms): 427 to 714 s each on 16 vCPUs (AMD EPYC, Intel Xeon)."]}